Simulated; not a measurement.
{"formula": "LaMoO4Br", "space_group": "Pc", "property": "electric field gradients and quadrupole couplings", "method": {"name": "r²SCAN", "program": "dft", "known_error": "In our tests on 74 crystals, 83 quadrupole couplings of various elements lay typically 10% from the measured ones, and within 25% four times in five, though small ones can be far off."}, "notes": ["The gradients are for atoms at rest. Vzz is the tensor's principal value of largest size. A coupling is the size of eQVzz/h, for the isotope's tabulated quadrupole moment Q (Stone, IAEA, INDC(NDS)-0833, 2021). A site's number counts its element's sites in the structure's order.", "The remaining notes are on the crystal's structure and ground state.", "The gap in r²SCAN is typically 20 to 30% too narrow, by our tests."], "values": {"sites": {"La1": {"Vzz_1e21_V_per_m2": -9.28, "asymmetry": 0.69, "isotope": "139La", "quadrupole_coupling_size_MHz": 46.2, "highest_NQR_line_MHz": 9.4}, "La2": {"Vzz_1e21_V_per_m2": -9.4, "asymmetry": 0.69, "isotope": "139La", "quadrupole_coupling_size_MHz": 46.8, "highest_NQR_line_MHz": 9.52}, "Mo1": {"Vzz_1e21_V_per_m2": 10.3, "asymmetry": 0.16, "isotope": "95Mo", "quadrupole_coupling_size_MHz": 5.5, "highest_NQR_line_MHz": 1.64}, "Mo2": {"Vzz_1e21_V_per_m2": 10.5, "asymmetry": 0.35, "isotope": "95Mo", "quadrupole_coupling_size_MHz": 5.61, "highest_NQR_line_MHz": 1.64}, "O1": {"Vzz_1e21_V_per_m2": 3.28, "asymmetry": 0.74, "isotope": "17O", "quadrupole_coupling_size_MHz": 2.03, "highest_NQR_line_MHz": 0.56}, "O2": {"Vzz_1e21_V_per_m2": 3.32, "asymmetry": 0.68, "isotope": "17O", "quadrupole_coupling_size_MHz": 2.06, "highest_NQR_line_MHz": 0.574}, "O3": {"Vzz_1e21_V_per_m2": -2.47, "asymmetry": 0.63, "isotope": "17O", "quadrupole_coupling_size_MHz": 1.53, "highest_NQR_line_MHz": 0.43}, "O4": {"Vzz_1e21_V_per_m2": 2.64, "asymmetry": 0.32, "isotope": "17O", "quadrupole_coupling_size_MHz": 1.64, "highest_NQR_line_MHz": 0.481}, "O5": {"Vzz_1e21_V_per_m2": 2.61, "asymmetry": 0.3, "isotope": "17O", "quadrupole_coupling_size_MHz": 1.62, "highest_NQR_line_MHz": 0.477}, "O6": {"Vzz_1e21_V_per_m2": -2.65, "asymmetry": 0.52, "isotope": "17O", "quadrupole_coupling_size_MHz": 1.64, "highest_NQR_line_MHz": 0.469}, "O7": {"Vzz_1e21_V_per_m2": 3.18, "asymmetry": 0.67, "isotope": "17O", "quadrupole_coupling_size_MHz": 1.97, "highest_NQR_line_MHz": 0.551}, "O8": {"Vzz_1e21_V_per_m2": 3.35, "asymmetry": 0.79, "isotope": "17O", "quadrupole_coupling_size_MHz": 2.08, "highest_NQR_line_MHz": 0.569}, "Br1": {"Vzz_1e21_V_per_m2": 6.54, "asymmetry": 0.67, "Vzz_axis": "towards a neighbouring O", "isotope": "79Br", "quadrupole_coupling_size_MHz": 48.8, "highest_NQR_line_MHz": 26.2}, "Br2": {"Vzz_1e21_V_per_m2": 6.72, "asymmetry": 0.58, "Vzz_axis": "towards a neighbouring O", "isotope": "79Br", "quadrupole_coupling_size_MHz": 50.2, "highest_NQR_line_MHz": 26.4}}}, "structure": {"cell": {"a": 9.854, "b": 5.863, "c": 8.11, "beta": 90.06}, "sites": [["La", "2a", 0, 0.0457, 0], ["La", "2a", 0.4366, 0.4533, 0.2489], ["Mo", "2a", 0.5788, 0.0029, 0.0353], ["Mo", "2a", 0.8578, 0.4933, 0.7851], ["O", "2a", 0.4915, 0.2673, 0.52], ["O", "2a", 0.4952, 0.261, 0.9701], ["O", "2a", 0.5677, 0.0612, 0.2484], ["O", "2a", 0.6839, 0.491, 0.7425], ["O", "2a", 0.7527, 0.0147, 0.4951], ["O", "2a", 0.8683, 0.4372, 0.9985], ["O", "2a", 0.9411, 0.2327, 0.2703], ["O", "2a", 0.9456, 0.239, 0.7211], ["Br", "2a", 0.1903, 0.4985, 0.9974], ["Br", "2a", 0.2462, 0.0009, 0.2475]], "relaxed_in": "r²SCAN", "starting_structure": "a calculated one from the Materials Project"}, "ground_state": {"method": "r²SCAN", "program": "dft", "energy_above_hull_meV_per_atom": 0, "magnetic_order": "none"}, "notes_on_the_results": {"notes": ["By Löwdin's projections, Br1's p orbital along the axis of Vzz holds 1.76 electrons, and the two across it 1.83 each on average; Br2's p orbital along the axis of Vzz holds 1.76 electrons, and the two across it 1.83 each on average. These counts move charge from anions to cations, so they compare only between sites with like neighbours, and to about 0.03 electron. In our tests an imbalance of under 0.2 electron followed the gradient poorly."]}, "run_times": {"this_property": ["r²SCAN single point with electric field gradients (28 atoms, 90 k-points): 20 s on 16 vCPUs (AMD EPYC).", "r²SCAN single point (28 atoms, 90 k-points): 35 s on 16 vCPUs (AMD EPYC).", "Together these used 15 vCPU-minutes."]}}